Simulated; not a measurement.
{"formula": "LaTiTe3", "space_group": "C2/m", "property": "band gap", "method": {"name": "HSE06, without phonons or spin–orbit coupling", "program": "dft", "known_error": "In our tests HSE06 left no gap in two magnets that are measured to have one of about 1 eV or more."}, "notes": ["The calculation keeps the crystal's symmetry, so it could miss a gap that needs orbitals or charges to order, or atoms to pair.", "The remaining notes are on the crystal's structure and ground state.", "r²SCAN+rVV10 can give a metal moments that are too large, or that the real one lacks, and can choose the wrong order."], "caution": "Some of these results are doubtful; see the notes after them.", "values": {"band_gap_eV": 0.0}, "structure": {"cell": {"a": 15.88, "b": 4.139, "c": 9.12, "beta": 91.12}, "sites": [["La", "4i", 0.1044, 0, 0.4009], ["Ti", "4i", 0.2975, 0, 0.126], ["Te", "4i", 0.1295, 0, 0.0339], ["Te", "4i", 0.2463, 0, 0.6706], ["Te", "4i", 0.4481, 0, 0.3216]], "relaxed_in": "r²SCAN+rVV10", "starting_structure": "a calculated one from the Alexandria database"}, "ground_state": {"method": "r²SCAN+rVV10", "program": "dft", "energy_above_hull_meV_per_atom": 46, "band_gap_eV": 0.0, "band_gap_with_spin_orbit_eV": 0.0, "magnetic_order": "ferromagnetic", "kind_of_order_is_decided_in_this_method": false}, "notes_on_the_results": {"notes": ["The valence and conduction bands overlap, by at least 0.05 eV.", "It isn't counted as a half-metal in HSE06: the minority spin has a gap of 0.06 eV, but the Fermi level lies at or beyond its lower edge.", "HSE06's state is the lower of two that were found with the d or f orbitals filled differently, by 5 meV per atom.", "The remaining notes are on the crystal's structure and ground state.", "The magnetic order is undecided, since the lowest states are too close to rank with confidence."]}, "run_times": {"this_property": ["HSE06 single point with band energies (10 atoms, 60 k-points, bands at 8 k-points, spin-polarised): 1.8 min on 16 vCPUs (AMD EPYC).", "HSE06 single point with band energies (10 atoms, 60 k-points, bands at 8 k-points, spin-polarised): 91 s on 32 vCPUs (AMD EPYC).", "PBEsol+U single point, 6 runs (10 atoms, 10 k-points, spin-polarised): 9 to 23 s each on 4 vCPUs (AMD EPYC), summing to 88 s.", "PBEsol+U search for the lowest filling of the orbitals (10 atoms, 10 k-points, spin-polarised, light settings): 84 s on 4 vCPUs (AMD EPYC).", "Together these used 88 vCPU-minutes."]}}